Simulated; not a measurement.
{"formula": "Cs3CuBr5", "space_group": "I422", "property": "orbital make-up of the electronic states", "method": {"name": "r²SCAN+U+rVV10 (U = 3 eV on Cu), with Löwdin's projections of the states", "program": "our DFT code", "known_error": "In our tests on eleven compounds of Cr to Ni, VASP's U, which acts on other orbitals than our DFT code's, gave the d states 1 to 9 points more of the valence edge, in one made the lowest empty state another band's, and moved the d states' centre up by up to 0.4 eV and the anion's p down by up to 0.6 in the five where those were compared, while another choice of orbitals often changes a share by 10 to 60% of itself."}, "notes": ["Our DFT code projects the states on free atoms' orbitals, made orthogonal by Löwdin's method, and our own script averages over energy, so counts and shares are approximate.", "A shell's centre is the mean energy of the middle 80% of its filled states, over all its element's atoms, and its marks are the means around their 10% and 90% points. Its count includes its share of the bonds, so a formally empty shell has one too.", "Energies are from the valence-band top, and states are counted down to −12 eV, or −17 for Cs 5p and Br 4p. A shell may have gaps between its marks, so its centre is a mean and needn't be a level. Weight in a distant band can pull a mark far out, and the centre too.", "The U lowers the filled states of the shell that it acts on and raises the empty ones, so these figures depend on its size.", "The shares of the highest filled and the lowest empty state are means over any states that are degenerate with them. Those within 0.3 eV can differ, since a flatter band nearby can outweigh that state.", "The rest of the states lies in shells that aren't named, such as most elements' outer s, or in no orbital, as between the atoms. Most metals' empty p shells aren't projected on, so their neighbours' counts and shares take in part of that weight.", "The empty d shell of Cs isn't projected on, so the other atoms' shares take in part of that weight.", "These states are calculated without spin–orbit coupling, which would split Br 4p and Cs 5p.", "The remaining notes are on the crystal's structure and ground state.", "In our tests on five chlorides and bromides, the gap in r²SCAN with a U was up to 1.5 eV too narrow.", "r²SCAN+U+rVV10 can choose the wrong magnetic order, or give one to a crystal that really has none.", "With a U, an order of the d orbitals can distort a crystal far more than it really does."], "caution": "The crystal's structure or ground state is in some doubt; see the notes after the results.", "values": {"filled_shells": {"Cs 5p": {"electrons_per_atom": 6.0, "centre_eV": -6.62, "lower_mark_eV": -6.8, "upper_mark_eV": -6.4}, "Cu 3d": {"electrons_per_atom": 9.4, "centre_eV": -3.4, "lower_mark_eV": -4.4, "upper_mark_eV": -1.2}, "Br 4p": {"electrons_per_atom": 5.7, "centre_eV": -1.09, "lower_mark_eV": -3.0, "upper_mark_eV": -0.2}}, "shares_within_0.3_eV_of_the_valence_band_top_percent": {"Br 4p": 94, "Cu 3d": 3, "the rest": 3}, "shares_within_0.3_eV_of_the_conduction_band_bottom_percent": {"Br 4p": 49, "Cu 3d": 48, "the rest": 3}, "shares_of_the_highest_filled_state_percent": {"Br 4p": 95, "Cu 3d": 2, "the rest": 3}, "shares_of_the_lowest_empty_state_percent": {"Cu 3d": 49, "Br 4p": 48, "the rest": 3}, "other_spins_edge_below_the_valence_band_top_eV": 0.02, "other_spins_edge_above_the_conduction_band_bottom_eV": 4.05, "top_and_bottom_have_opposite_spins": true}, "structure": {"cell": {"a": 9.414, "c": 15.333}, "sites": [["Cs", "2a", 0, 0, 0], ["Cs", "2b", 0, 0, 0.5], ["Cs", "8j", 0.1602, 0.6602, 0.25], ["Cu", "4c", 0, 0.5, 0], ["Br", "4e", 0, 0, 0.2388], ["Br", "16k", 0.1276, 0.3468, 0.4045]], "relaxed_in": "r²SCAN+U+rVV10 (U = 3 eV on Cu)", "starting_structure": "a calculated one from the Alexandria database"}, "ground_state": {"method": "r²SCAN+U+rVV10", "program": "our DFT code", "energy_above_hull_meV_per_atom": 17, "magnetic_order": "ferromagnetic", "kind_of_order_is_decided_in_this_method": false}, "notes_on_the_results": {"notes": ["The highest energy at which Cs 5p holds most of the states is −6.41 eV, and the next band begins 1.50 eV above that.", "The remaining notes are on the crystal's structure and ground state.", "The crystal's relaxation began in space group I4/mcm with 18 atoms in the primitive cell, and didn't keep that symmetry.", "The magnetic order is undecided, since the lowest states are too close to rank with confidence.", "The electrons with a U may settle in several states, and this is the lowest that a search found in this cell."]}, "run_times": {"this_property": ["Our DFT code, r²SCAN+U+rVV10 single point with density of states (18 atoms, 4×4×4 k-mesh, 8×8×8 k-mesh for the density of states, spin-polarised): 97 s on 16 vCPUs (AMD EPYC)."]}}